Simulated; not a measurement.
{"formula": "CuZrF6·4H2O", "space_group": "P2_1/c", "property": "phonon spectrum", "method": {"name": "harmonic phonons by finite displacements in r²SCAN+rVV10", "program": "The DFT code for the forces and phonopy 4.13 for the interpolation, with our own scripts for the force constants and sums", "known_error": "In our tests of r²SCAN on magnetic insulators, mostly with a U, the highest optical frequency at Γ, without any longitudinal shift, was typically 1% from the measured one and at worst 35% (17 crystals), and the entropy, which lacks the spins' part, up to 22% too low (4)."}, "notes": ["The force constants are from frozen waves at 8 distinct wavevectors, on a superlattice that is at least 10 Å across.", "The LO–TO splitting is from Born charges and ε∞ found by perturbation theory with PBEsol+U, on the crystal as relaxed in PBEsol+U, with a U of 7 eV on Cu, so the longitudinal modes and the highest frequency are less sure than the rest.", "The optical frequencies at Γ are without the shift of the longitudinal modes.", "The sums over the modes are given whether or not the crystal survives to each temperature, and leave out anharmonicity, thermal expansion and the spins' part.", "An instability between the calculated wavevectors could be missed, as could a weak one to a uniform strain.", "The Debye temperature is that of a Debye spectrum with the same mean frequency, and can lie far from the usual one, which rests on the sound waves.", "The dispersion's lines are in the reciprocal axes of the conventional cell, and run from Γ up to the wave that doubles the primitive cell. A point with * is interpolated, which is least sure for the lowest branches, and can make a real mode imaginary. At ζ = 0 the longitudinal modes have their shift for that direction. Only the lowest and the highest modes are listed, and … stands for the rest.", "Wavevectors q are in the reciprocal axes of the conventional cell.", "The remaining notes are on the crystal's structure and ground state.", "Without a U, the gap in r²SCAN+rVV10 of a compound with moments on an open d shell can be several times too narrow.", "r²SCAN+rVV10 can choose the wrong magnetic order, or give one to a crystal that really has none."], "caution": "Some of these results are doubtful; see the notes after them.", "values": {"has_imaginary_modes": false, "highest_frequency_cm-1": 3587, "optical_frequencies_at_gamma_cm-1": [43, 49, 51, 60, 67, 72, 75, 80, 91, 97, 98, 110, 113, 118, 121, 127, 127, 131, 138, 139, 148, 150, 155, 160, 164, 168, 169, 182, 184, 184, 191, 192, 208, 212, 218, 222, 224, 227, 234, 235, 236, 247, 254, 263, 268, 282, 283, 290, 297, 335, 344, 426, 430, 443, 443, 449, 450, 452, 453, 455, 462, 470, 483, 484, 487, 492, 495, 501, 507, 517, 526, 541, 544, 548, 561, 590, 595, 703, 708, 738, 739, 752, 769, 769, 773, 789, 797, 820, 850, 857, 864, 868, 873, 1635, 1637, 1656, 1664, 1669, 1673, 1676, 1678, 3439, 3441, 3445, 3448, 3453, 3474, 3481, 3487, 3500, 3504, 3514, 3530, 3539, 3543, 3544, 3582], "highest_longitudinal_frequency_at_gamma_cm-1": 3587, "frequencies_at_zone_boundary_cm-1": {"q = (0, 1/2, 0)": [31, 31, 38, 38, 54, 54, 71, 71, 87, 87, 94, 94, 97, 97, 104, 104, 113, 113, 118, 118, 128, 128, 143, 143, 158, 158, 164, 164, 168, 168, 182, 182, 190, 190, 205, 205, 209, 209, 225, 225, 227, 227, 245, 245, 258, 258, 268, 268, 286, 286, 293, 293, 339, 339, 428, 428, 442, 442, 451, 451, 453, 453, 466, 466, 482, 482, 490, 490, 494, 494, 511, 511, 529, 529, 543, 543, 561, 561, 592, 592, 705, 705, 742, 742, 770, 770, 773, 773, 790, 790, 836, 836, 863, 863, 870, 870, 1636, 1636, 1664, 1664, 1671, 1671, 1677, 1677, 3440, 3440, 3447, 3447, 3472, 3472, 3483, 3483, 3504, 3504, 3520, 3520, 3544, 3544, 3579, 3579], "q = (0, 0, 1/2)": [37, 37, 48, 48, 60, 60, 74, 74, 77, 77, 86, 86, 100, 100, 106, 106, 111, 111, 128, 128, 136, 136, 148, 148, 155, 155, 164, 164, 175, 175, 180, 180, 190, 190, 192, 192, 218, 218, 225, 225, 230, 230, 238, 238, 252, 252, 271, 271, 282, 282, 286, 286, 342, 342, 435, 435, 441, 441, 447, 447, 458, 458, 470, 470, 475, 475, 488, 488, 506, 506, 515, 515, 523, 523, 532, 532, 564, 564, 604, 604, 719, 719, 737, 737, 764, 764, 769, 769, 793, 793, 838, 838, 863, 863, 868, 868, 1647, 1647, 1653, 1653, 1669, 1669, 1675, 1675, 3443, 3443, 3448, 3448, 3460, 3460, 3489, 3489, 3523, 3523, 3528, 3528, 3537, 3537, 3568, 3568], "q = (1/2, 1/2, 1/2)": [44, 44, 56, 56, 73, 73, 75, 75, 81, 81, 90, 90, 96, 96, 104, 104, 105, 105, 116, 116, 133, 133, 144, 144, 149, 149, 152, 152, 174, 174, 188, 188, 198, 198, 203, 203, 214, 214, 217, 217, 239, 239, 241, 241, 251, 251, 264, 264, 282, 282, 289, 289, 342, 342, 432, 432, 445, 445, 447, 447, 456, 456, 464, 464, 482, 482, 489, 489, 496, 496, 505, 505, 527, 527, 548, 548, 556, 556, 594, 594, 707, 707, 718, 718, 773, 773, 783, 783, 801, 801, 842, 842, 868, 868, 878, 878, 1648, 1648, 1651, 1651, 1672, 1672, 1672, 1672, 3442, 3442, 3448, 3448, 3463, 3463, 3479, 3479, 3526, 3526, 3527, 3527, 3530, 3530, 3556, 3556], "q = (1/2, 0, 1/2)": [49, 49, 59, 59, 71, 71, 73, 73, 79, 79, 87, 87, 94, 94, 100, 100, 109, 109, 124, 124, 129, 129, 138, 138, 154, 154, 156, 156, 175, 175, 188, 188, 193, 193, 201, 201, 214, 214, 223, 223, 234, 234, 242, 242, 243, 243, 272, 272, 284, 284, 287, 287, 342, 342, 432, 432, 443, 443, 446, 446, 455, 455, 463, 463, 480, 480, 490, 490, 501, 501, 512, 512, 518, 518, 545, 545, 560, 560, 594, 594, 709, 709, 716, 716, 769, 769, 788, 788, 799, 799, 842, 842, 867, 867, 880, 880, 1647, 1647, 1651, 1651, 1670, 1670, 1675, 1675, 3443, 3443, 3449, 3449, 3463, 3463, 3477, 3477, 3523, 3523, 3527, 3527, 3534, 3534, 3554, 3554], "q = (0, 1/2, 1/2)": [52, 52, 54, 54, 74, 74, 80, 80, 83, 83, 85, 85, 90, 90, 94, 94, 110, 110, 127, 127, 128, 128, 154, 154, 154, 154, 170, 170, 172, 172, 183, 183, 188, 188, 201, 201, 208, 208, 216, 216, 235, 235, 241, 241, 258, 258, 266, 266, 281, 281, 287, 287, 342, 342, 434, 434, 440, 440, 451, 451, 452, 452, 470, 470, 476, 476, 484, 484, 509, 509, 512, 512, 531, 531, 531, 531, 565, 565, 598, 598, 720, 720, 732, 732, 762, 762, 771, 771, 798, 798, 837, 837, 864, 864, 866, 866, 1648, 1648, 1654, 1654, 1668, 1668, 1674, 1674, 3444, 3444, 3445, 3445, 3462, 3462, 3489, 3489, 3524, 3524, 3525, 3525, 3538, 3538, 3567, 3567], "q = (1/2, 0, 0)": [55, 56, 57, 59, 68, 68, 68, 72, 87, 87, 90, 94, 100, 102, 105, 107, 116, 121, 123, 126, 132, 135, 136, 136, 144, 148, 158, 165, 167, 176, 179, 186, 190, 197, 199, 201, 204, 212, 229, 230, 232, 235, 236, 238, 245, 246, 274, 276, 277, 278, 282, 288, 339, 354, 434, 435, 443, 443, 443, 447, 453, 456, 461, 465, 468, 471, 485, 487, 490, 497, 498, 515, 529, 531, 540, 556, 562, 588, 589, 590, 691, 703, 725, 733, 769, 784, 785, 787, 795, 805, 823, 855, 857, 877, 880, 884, 1635, 1638, 1659, 1660, 1673, 1674, 1674, 1675, 3442, 3442, 3451, 3452, 3457, 3472, 3479, 3479, 3502, 3502, 3527, 3528, 3539, 3542, 3546, 3562], "q = (1/2, 1/2, 0)": [55, 55, 57, 57, 64, 64, 77, 77, 82, 82, 95, 95, 100, 100, 107, 107, 117, 117, 124, 124, 131, 131, 142, 142, 146, 146, 159, 159, 167, 167, 185, 185, 195, 195, 200, 200, 211, 211, 227, 227, 235, 235, 236, 236, 257, 257, 266, 266, 277, 277, 284, 284, 347, 347, 433, 433, 442, 442, 450, 450, 456, 456, 460, 460, 468, 468, 486, 486, 489, 489, 513, 513, 530, 530, 542, 542, 578, 578, 589, 589, 696, 696, 730, 730, 771, 771, 793, 793, 797, 797, 837, 837, 871, 871, 881, 881, 1636, 1636, 1662, 1662, 1670, 1670, 1676, 1676, 3443, 3443, 3451, 3451, 3463, 3463, 3480, 3480, 3505, 3505, 3521, 3521, 3543, 3543, 3556, 3556]}, "dispersion_cm-1": {"(ζ, 0, 0)": {"ζ = 0": [0, 0, 0, 43, 49, 51, 60, 67, 72, 75, 80, 91, 97, 101, 111, 114, 118, "…", 3530, 3539, 3543, 3544, 3582], "ζ = 1/4*": [34, 36, 43, 53, 59, 61, 66, 69, 79, 79, 87, 91, 97, 99, 106, "…", 3529, 3539, 3542, 3545, 3572], "ζ = 1/2": [55, 56, 57, 59, 68, 68, 68, 72, 87, 87, 90, 94, 100, 102, 105, "…", 3528, 3539, 3542, 3546, 3562]}, "(0, ζ, 0)": {"ζ = 0": [0, 0, 0, 43, 49, 52, 61, 67, 72, 75, 86, 91, 98, 98, 110, 113, 119, "…", 3530, 3543, 3543, 3582, 3587], "ζ = 1/4*": [16, 20, 38, 44, 49, 53, 60, 69, 74, 82, 88, 97, 98, 99, 107, "…", 3527, 3543, 3543, 3580, 3583], "ζ = 1/2": [31, 31, 38, 38, 54, 54, 71, 71, 87, 87, 94, 94, 97, 97, 104, 104, 113, 113, 119, 119, 128, 128, 143, 143, 158, 158, 164, 164, 168, 168, "…", 3483, 3483, 3504, 3504, 3520, 3520, 3544, 3544, 3579, 3579]}, "(0, 0, ζ)": {"ζ = 0": [0, 0, 0, 43, 49, 51, 60, 67, 72, 75, 80, 91, 97, 99, 111, 115, 118, "…", 3539, 3543, 3544, 3567, 3582], "ζ = 1/4*": [21, 27, 45, 47, 51, 55, 58, 72, 77, 81, 82, 86, 94, 96, 113, "…", 3534, 3540, 3542, 3565, 3577], "ζ = 1/2": [37, 37, 48, 48, 60, 60, 74, 74, 77, 77, 86, 86, 100, 100, 106, 106, 111, 111, 128, 128, 136, 136, 148, 148, 155, 155, 164, 164, 175, 175, "…", 3489, 3489, 3523, 3523, 3528, 3528, 3537, 3537, 3568, 3568]}}, "density_of_states": {"bin_width_cm-1": 200, "percent_of_modes": [29, 16, 22, 8, 5, 0, 0, 0, 7, 0, 0, 0, 0, 0, 0, 0, 0, 13]}, "mean_frequency_cm-1": 866, "mean_frequency_by_element_cm-1": {"Cu": 198, "Zr": 232, "O": 434, "H": 1699, "F": 260}, "debye_temperature_of_the_mean_frequency_K": 1661, "widest_gap_cm-1": 1761, "branch_groups": [{"branches": 52, "range_cm-1": [0, 297], "kinetic_energy_percent": {"F": 49, "O": 29}}, {"branches": 2, "range_cm-1": [335, 354], "kinetic_energy_percent": {"O": 81}}, {"branches": 26, "range_cm-1": [426, 616], "kinetic_energy_percent": {"F": 40, "H": 32, "O": 18}}, {"branches": 10, "range_cm-1": [691, 805], "kinetic_energy_percent": {"H": 91}}, {"branches": 6, "range_cm-1": [820, 885], "kinetic_energy_percent": {"H": 93}}, {"branches": 8, "range_cm-1": [1635, 1678], "kinetic_energy_percent": {"H": 94}}, {"branches": 8, "range_cm-1": [3439, 3490], "kinetic_energy_percent": {"H": 95}}, {"branches": 8, "range_cm-1": [3500, 3587], "kinetic_energy_percent": {"H": 94}}], "zero_point_energy_meV_per_atom": 161.0, "vibrational_free_energy_meV_per_atom": {"50 K": 161, "100 K": 159, "200 K": 149, "298 K": 134, "600 K": 58, "1000 K": -87}, "vibrational_entropy_J_per_K_mol_atoms": {"50 K": 1.9, "100 K": 5.5, "200 K": 12.3, "298 K": 17.7, "600 K": 29.7, "1000 K": 39.9}, "isochoric_heat_capacity_J_per_K_mol_atoms": {"50 K": 3.4, "100 K": 7.3, "200 K": 12.2, "298 K": 15.1, "600 K": 18.9, "1000 K": 20.9}, "isochoric_specific_heat_at_298_K_J_per_g_K": 0.886, "mean_on_site_force_constant_N_per_m": {"Cu": 238, "Zr": 480, "O": 595, "H": 268, "F": 111}, "rms_displacement_along_one_axis_at_298_K_Å": {"Cu": 0.117, "Zr": 0.109, "O": 0.148, "H": 0.202, "F": 0.167}, "rms_displacement_along_one_axis_at_0_K_Å": {"Cu": 0.048, "Zr": 0.041, "O": 0.073, "H": 0.144, "F": 0.076}, "rms_displacement_by_axis_at_298_K_Å": {"Cu": {"a": 0.125, "b": 0.113, "c": 0.109}, "Zr": {"a": 0.121, "b": 0.102, "c": 0.1}, "O": {"a": 0.153, "b": 0.132, "c": 0.145}, "H": {"a": 0.218, "b": 0.185, "c": 0.182}, "F": {"a": 0.184, "b": 0.157, "c": 0.153}}}, "structure": {"cell": {"a": 5.457, "b": 9.867, "c": 7.473, "beta": 104.26}, "sites": [["Cu", "2a", 0, 0, 0], ["Zr", "2d", 0.5, 0, 0.5], ["O", "4e", 0.1179, 0.1596, 0.8887], ["O", "4e", 0.2491, 0.6214, 0.4302], ["H", "4e", 0.2139, 0.22, 0.9843], ["H", "4e", 0.2214, 0.1485, 0.7995], ["H", "4e", 0.2252, 0.6322, 0.2968], ["H", "4e", 0.238, 0.7125, 0.4796], ["F", "4e", 0.2574, 0.0617, 0.2704], ["F", "4e", 0.2375, 0.6245, 0.0626], ["F", "4e", 0.3825, 0.1553, 0.6363]], "relaxed_in": "r²SCAN+rVV10", "starting_structure": "a calculated one from the Materials Project"}, "ground_state": {"method": "r²SCAN+rVV10", "program": "dft", "energy_above_hull_meV_per_atom": 8, "magnetic_order": "ferromagnetic", "kind_of_order_is_decided_in_this_method": false}, "notes_on_the_results": {"notes": ["The zone's boundary is listed only where a wave doubles the cell. The softest mode there has 34% of its kinetic energy on F, 27% on Zr, 19% on Cu and 18% on O.", "The displacements are rough, since they rest on long waves that slide layers, chains or molecules past one another.", "The forces are those of its calculated ferromagnetic order at 0 K.", "The remaining notes are on the crystal's structure and ground state.", "The magnetic order is undecided, since the lowest states are too close to rank with confidence.", "The gap depends on the order: in r²SCAN+rVV10 and on the same k-points, another state, with opposed spins and no net moment, has a gap that is 0.08 eV wider."]}, "run_times": {"this_property": ["r²SCAN+rVV10 single point, 282 runs (spin-polarised): from 26 s (40 atoms, 96 k-points) to 5.4 min (80 atoms, 48 k-points) on 16 vCPUs, summing to 8.0 h.", "PBEsol+U single point, 2 runs (40 atoms, 24 k-points, spin-polarised): 12 to 20 s each on 4 vCPUs (AMD EPYC).", "PBEsol+U search for the lowest filling of the orbitals (40 atoms, 6 k-points, spin-polarised, light settings): 53 s on 4 vCPUs (AMD EPYC).", "PBEsol+U relaxation, 3 runs (40 atoms, spin-polarised): from 18 s (90 k-points, 2 steps) to 29 s (24 k-points, 9 steps) on 16 vCPUs, summing to 66 s.", "PBEsol+U single point with band energies, 3 runs (40 atoms, 90 k-points, spin-polarised): from 23 s (bands at 47 k-points) to 38 s (bands at 81 k-points) on 16 vCPUs, summing to 93 s.", "PBEsol+U DFPT permittivity and Born charges with their ground state (40 atoms, 24 k-points, further k-points of its own for the field's response, spin-polarised): 30 s on 16 vCPUs (AMD EPYC).", "phonopy, phonon spectrum and thermal properties from given force constants (40 atoms): 12 s on 4 vCPUs (AMD EPYC).", "phonopy, phonon density of states from given force constants (40 atoms): 4 s on 4 vCPUs (AMD EPYC).", "phonopy, phonon dispersion from given force constants (40 atoms): 2 s on 4 vCPUs (AMD EPYC).", "Together these used 129 vCPU-hours."]}}